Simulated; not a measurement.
{"material": "Si₀.₂₅Ge₀.₇₅/Ge₀.₉₆₈₇₅Sn₀.₀₃₁₂₅ on Ge(001)", "family": "junctions of silicon, germanium and tin", "design": {"substrate": "Ge", "face": "001", "first": "Si0.25Ge0.75", "second": "Ge0.96875Sn0.03125"}, "junction": "Si₀.₂₅Ge₀.₇₅/Ge₀.₉₆₈₇₅Sn₀.₀₃₁₂₅ on Ge(001)", "substrate": "Ge", "face": "001", "method": "VASP. Each layer is strained to the substrate's lattice and relaxed in r²SCAN+rVV10. Its band edges are HSE06's, plus the shift that spin–orbit coupling gives the valence edge in r²SCAN. A superlattice of the two, relaxed in r²SCAN, lines them up. An alloy's conduction edge is the centre of its lowest unfolded valley. Its valence edge comes from the centre of its cell's three top levels, split again by the standard three-band formula, with its parents' calculated splitting under this strain and the cell's own strength of spin–orbit coupling.", "check_against_measurements": {"summary": "Against 19 measured junctions on (001), the barrier for holes missed by 0.10 eV on average, which passed narrowly. Most were measured by only one laboratory each, 17 have pure silicon as one side, and only three differ in tin, by up to 10%. The four barriers for electrons all join silicon to alloys with at most 35% germanium, so those in germanium-rich or tin alloys are unchecked, as are junctions of germanium with its tin alloys, the (110) face and the gaps.", "properties": {"barrier for holes": {"bar": "met", "least_change_taken_as_resolved": "0.2 eV"}, "barrier for electrons": {"bar": "missed, with only four measured junctions against the six needed, though those were 0.05 eV off on average", "least_change_taken_as_resolved": "0.2 eV"}}}, "limits": "The atoms are at rest and the interfaces abrupt. Each layer is taken as coherent and uniform, whether or not it could be grown so. This method's gaps are mostly too small, by up to about 0.3 eV in cubic III–V compounds, 0.5 in cubic II–VI ones and 0.9 in ZnO, so it can close a narrow gap that is really open. Against the centre of the top levels in cells of 256 atoms, in r²SCAN without spin–orbit coupling, an alloy's valence edge was mostly within 0.04 eV, but up to 0.12 too low in alloys of very unlike anions, whose highest, partly localised level lay up to 0.18 above it. The small cell also mixes the valleys, so the conduction edge can lie 0.3 eV above the cell's lowest level, and is then uncertain by about 0.1.", "definition": "A barrier is the step in energy that a carrier meets in passing from the first layer into the second, as the mean of the superlattice's two interfaces. For electrons it is the second layer's conduction edge less the first's, and for holes the first layer's valence edge less the second's.", "barriers_eV": {"HSE06": {"electrons": 0.044, "holes": -0.163}, "HSE06 with spin–orbit coupling": {"electrons": 0.044, "holes": -0.218}}, "alignment_as_calculated": "of type II, with electrons in the first layer and holes in the second, whose edges lie 0.57 eV apart, though its smaller barrier is near enough to zero for the method's error to change the type", "first_layer": {"material": "Si0.25Ge0.75", "cell": "one special quasirandom structure of 32 atoms", "unstrained_a_by_Vegards_law_A": 5.596, "mean_strain_in_plane_percent": 0.96, "strain_along_growth_axis_percent": -0.87, "mean_tensile_stress_in_plane_GPa": 1.6, "mean_bond_lengths_A": {"Ge–Ge": 2.451, "Si–Ge": 2.413, "Si–Si": 2.377}, "band_gap_eV": {"HSE06": 0.835, "HSE06 with spin–orbit coupling": 0.788}, "HSE06_valleys_above_conduction_edge_eV": {"Δ": [0.2, 0.19, 0.0], "X": [0.34, 0.3, 0.12], "L": [0.14, 0.15, 0.13, 0.16], "Γ": [0.64]}, "splitting_of_top_two_valence_bands_from_its_parents_under_this_strain_eV": 0.097, "small_cells_own_highest_level_above_the_valence_edge_eV": 0.003, "structure_before_relaxing": {"cell_A": [[7.99, 0.0, 0.0], [0.0, 7.99, 0.0], [0.0, 0.0, 11.091]], "symbols": ["Ge", "Ge", "Ge", "Ge", "Si", "Ge", "Ge", "Ge", "Ge", "Ge", "Ge", "Ge", "Si", "Si", "Ge", "Ge", "Ge", "Ge", "Ge", "Si", "Ge", "Ge", "Ge", "Ge", "Ge", "Ge", "Si", "Ge", "Si", "Ge", "Si", "Si"], "positions_A": [[0.0, 0.0, 0.693], [1.998, 0.0, 2.08], [1.998, 1.998, 3.466], [0.0, 1.998, 4.852], [0.0, 0.0, 6.239], [1.998, 0.0, 7.625], [1.998, 1.998, 9.012], [0.0, 1.998, 10.398], [0.0, 3.995, 0.693], [1.998, 3.995, 2.08], [1.998, 5.993, 3.466], [0.0, 5.993, 4.852], [0.0, 3.995, 6.239], [1.998, 3.995, 7.625], [1.998, 5.993, 9.012], [0.0, 5.993, 10.398], [3.995, 0.0, 0.693], [5.993, 0.0, 2.08], [5.993, 1.998, 3.466], [3.995, 1.998, 4.852], [3.995, 0.0, 6.239], [5.993, 0.0, 7.625], [5.993, 1.998, 9.012], [3.995, 1.998, 10.398], [3.995, 3.995, 0.693], [5.993, 3.995, 2.08], [5.993, 5.993, 3.466], [3.995, 5.993, 4.852], [3.995, 3.995, 6.239], [5.993, 3.995, 7.625], [5.993, 5.993, 9.012], [3.995, 5.993, 10.398]]}, "structure_after_relaxing": {"cell_A": [[7.99, 0.0, 0.0], [0.0, 7.99, 0.0], [0.0, 0.0, 11.094]], "symbols": ["Ge", "Ge", "Ge", "Ge", "Si", "Ge", "Ge", "Ge", "Ge", "Ge", "Ge", "Ge", "Si", "Si", "Ge", "Ge", "Ge", "Ge", "Ge", "Si", "Ge", "Ge", "Ge", "Ge", "Ge", "Ge", "Si", "Ge", "Si", "Ge", "Si", "Si"], "positions_A": [[-0.004, -0.005, 0.695], [2.007, -0.004, 2.086], [2.025, 2.002, 3.501], [-0.0, 2.002, 4.911], [-0.008, -0.012, 6.247], [1.978, -0.006, 7.598], [1.993, 2.027, 8.973], [-0.001, 2.006, 10.397], [-0.008, 4.001, 0.701], [2.003, 4.001, 2.079], [1.994, 5.99, 3.486], [-0.024, 5.988, 4.883], [0.017, 4.006, 6.267], [2.003, 4.0, 7.579], [2.024, 5.962, 8.988], [-0.023, 5.984, 10.367], [4.001, -0.035, 0.664], [5.984, -0.027, 2.116], [5.966, 2.007, 3.509], [3.996, 2.028, 4.887], [4.003, 0.02, 6.219], [6.013, -0.028, 7.628], [5.997, 2.002, 8.996], [3.996, 2.001, 10.387], [4.006, 4.03, 0.669], [5.988, 4.023, 2.111], [5.995, 5.985, 3.493], [4.017, 5.962, 4.861], [3.976, 3.977, 6.241], [5.985, 4.021, 7.605], [5.967, 5.987, 9.01], [4.018, 5.989, 10.359]]}}, "second_layer": {"material": "Ge0.96875Sn0.03125", "cell": "one special quasirandom structure of 32 atoms", "unstrained_a_by_Vegards_law_A": 5.678, "mean_strain_in_plane_percent": -0.49, "strain_along_growth_axis_percent": 0.44, "mean_tensile_stress_in_plane_GPa": -0.8, "mean_bond_lengths_A": {"Ge–Ge": 2.447, "Ge–Sn": 2.568}, "band_gap_eV": {"HSE06": 0.716, "HSE06 with spin–orbit coupling": 0.614}, "HSE06_valleys_above_conduction_edge_eV": {"L": [0.0, 0.0, 0.0, 0.0], "Γ": [0.02], "Δ": [0.24, 0.24, 0.32], "X": [0.41, 0.41, 0.48]}, "splitting_of_top_two_valence_bands_from_its_parents_under_this_strain_eV": 0.046, "small_cells_own_highest_level_above_the_valence_edge_eV": 0.006, "structure_before_relaxing": {"cell_A": [[7.99, 0.0, 0.0], [0.0, 7.99, 0.0], [0.0, 0.0, 11.409]], "symbols": ["Ge", "Ge", "Ge", "Ge", "Ge", "Ge", "Ge", "Ge", "Ge", "Ge", "Ge", "Ge", "Ge", "Ge", "Ge", "Ge", "Ge", "Ge", "Ge", "Ge", "Ge", "Ge", "Ge", "Ge", "Ge", "Ge", "Ge", "Ge", "Ge", "Sn", "Ge", "Ge"], "positions_A": [[0.0, 0.0, 0.713], [1.998, 0.0, 2.139], [1.998, 1.998, 3.565], [0.0, 1.998, 4.991], [0.0, 0.0, 6.418], [1.998, 0.0, 7.844], [1.998, 1.998, 9.27], [0.0, 1.998, 10.696], [0.0, 3.995, 0.713], [1.998, 3.995, 2.139], [1.998, 5.993, 3.565], [0.0, 5.993, 4.991], [0.0, 3.995, 6.418], [1.998, 3.995, 7.844], [1.998, 5.993, 9.27], [0.0, 5.993, 10.696], [3.995, 0.0, 0.713], [5.993, 0.0, 2.139], [5.993, 1.998, 3.565], [3.995, 1.998, 4.991], [3.995, 0.0, 6.418], [5.993, 0.0, 7.844], [5.993, 1.998, 9.27], [3.995, 1.998, 10.696], [3.995, 3.995, 0.713], [5.993, 3.995, 2.139], [5.993, 5.993, 3.565], [3.995, 5.993, 4.991], [3.995, 3.995, 6.418], [5.993, 3.995, 7.844], [5.993, 5.993, 9.27], [3.995, 5.993, 10.696]]}, "structure_after_relaxing": {"cell_A": [[7.99, 0.0, 0.0], [0.0, 7.99, 0.0], [0.0, 0.0, 11.406]], "symbols": ["Ge", "Ge", "Ge", "Ge", "Ge", "Ge", "Ge", "Ge", "Ge", "Ge", "Ge", "Ge", "Ge", "Ge", "Ge", "Ge", "Ge", "Ge", "Ge", "Ge", "Ge", "Ge", "Ge", "Ge", "Ge", "Ge", "Ge", "Ge", "Ge", "Sn", "Ge", "Ge"], "positions_A": [[0.017, 0.0, 0.736], [1.998, -0.0, 2.139], [1.998, 1.981, 3.542], [0.016, 1.981, 4.967], [0.001, 0.0, 6.42], [1.998, 0.0, 7.842], [1.998, 1.997, 9.264], [0.016, 1.981, 10.717], [0.0, 3.995, 0.714], [1.998, 3.995, 2.138], [1.998, 6.009, 3.542], [0.016, 6.009, 4.967], [0.085, 3.995, 6.338], [1.998, 3.995, 7.833], [1.998, 5.993, 9.264], [0.016, 6.009, 10.717], [3.978, -0.0, 0.735], [5.993, 0.0, 2.139], [5.993, 1.997, 3.564], [3.979, 1.981, 4.967], [3.995, 0.0, 6.42], [5.993, -0.0, 7.851], [5.993, 1.913, 9.345], [3.979, 1.981, 10.717], [3.995, 3.995, 0.714], [5.993, 3.995, 2.139], [5.993, 5.993, 3.564], [3.979, 6.009, 4.967], [3.911, 3.995, 6.338], [5.993, 3.995, 7.842], [5.993, 6.077, 9.345], [3.979, 6.009, 10.717]]}}, "superlattice_before_relaxing": {"cell_A": [[7.99, 0.0, 0.0], [0.0, 7.99, 0.0], [0.0, 0.0, 33.751]], "symbols": ["Ge", "Ge", "Ge", "Ge", "Si", "Ge", "Ge", "Ge", "Ge", "Ge", "Ge", "Ge", "Si", "Si", "Ge", "Ge", "Ge", "Ge", "Ge", "Si", "Ge", "Ge", "Ge", "Ge", "Ge", "Ge", "Si", "Ge", "Si", "Ge", "Si", "Si", "Ge", "Ge", "Ge", "Ge", "Ge", "Ge", "Ge", "Ge", "Ge", "Ge", "Ge", "Si", "Ge", "Ge", "Si", "Ge", "Ge", "Ge", "Ge", "Ge", "Ge", "Ge", "Ge", "Ge", "Ge", "Ge", "Ge", "Ge", "Ge", "Ge", "Ge", "Ge", "Ge", "Ge", "Ge", "Ge", "Ge", "Ge", "Ge", "Ge", "Ge", "Ge", "Ge", "Ge", "Ge", "Sn", "Ge", "Ge", "Ge", "Ge", "Ge", "Ge", "Ge", "Ge", "Ge", "Ge", "Ge", "Ge", "Ge", "Ge", "Ge", "Ge", "Ge", "Ge"], "positions_A": [[7.986, 7.985, 0.695], [2.007, 7.986, 2.086], [2.025, 2.002, 3.501], [7.99, 2.002, 4.911], [7.983, 7.978, 6.247], [1.978, 7.985, 7.598], [1.993, 2.027, 8.973], [7.99, 2.006, 10.397], [7.982, 4.001, 0.701], [2.003, 4.001, 2.079], [1.994, 5.99, 3.486], [7.967, 5.988, 4.883], [0.017, 4.006, 6.267], [2.003, 4.0, 7.579], [2.024, 5.962, 8.988], [7.967, 5.984, 10.367], [4.001, 7.955, 0.664], [5.984, 7.964, 2.116], [5.966, 2.007, 3.509], [3.996, 2.028, 4.887], [4.003, 0.02, 6.219], [6.013, 7.963, 7.628], [5.997, 2.002, 8.996], [3.996, 2.001, 10.387], [4.006, 4.03, 0.669], [5.988, 4.023, 2.111], [5.995, 5.985, 3.493], [4.017, 5.962, 4.861], [3.976, 3.977, 6.241], [5.985, 4.021, 7.605], [5.967, 5.987, 9.01], [4.018, 5.989, 10.359], [7.986, 7.985, 11.79], [2.007, 7.986, 13.18], [2.025, 2.002, 14.595], [7.99, 2.002, 16.006], [7.982, 4.001, 11.796], [2.003, 4.001, 13.174], [1.994, 5.99, 14.58], [7.967, 5.988, 15.977], [4.001, 7.955, 11.758], [5.984, 7.964, 13.21], [5.966, 2.007, 14.603], [3.996, 2.028, 15.982], [4.006, 4.03, 11.764], [5.988, 4.023, 13.205], [5.995, 5.985, 14.587], [4.017, 5.962, 15.955], [0.017, 0.0, 17.377], [1.998, 0.0, 18.78], [1.998, 1.981, 20.184], [0.016, 1.981, 21.609], [0.001, 0.0, 23.061], [1.998, 0.0, 24.484], [1.998, 1.997, 25.906], [0.016, 1.981, 27.358], [0.0, 3.995, 17.355], [1.998, 3.995, 18.78], [1.998, 6.009, 20.184], [0.016, 6.009, 21.609], [0.085, 3.995, 22.98], [1.998, 3.995, 24.475], [1.998, 5.993, 25.906], [0.016, 6.009, 27.358], [3.978, 0.0, 17.377], [5.993, 0.0, 18.781], [5.993, 1.997, 20.205], [3.979, 1.981, 21.609], [3.995, 0.0, 23.061], [5.993, 7.99, 24.492], [5.993, 1.913, 25.987], [3.979, 1.981, 27.358], [3.995, 3.995, 17.355], [5.993, 3.995, 18.78], [5.993, 5.993, 20.205], [3.979, 6.009, 21.609], [3.911, 3.995, 22.98], [5.993, 3.995, 24.484], [5.993, 6.077, 25.987], [3.979, 6.009, 27.358], [0.017, 0.0, 28.784], [1.998, 0.0, 30.187], [1.998, 1.981, 31.59], [0.016, 1.981, 33.015], [0.0, 3.995, 28.762], [1.998, 3.995, 30.187], [1.998, 6.009, 31.59], [0.016, 6.009, 33.015], [3.978, 0.0, 28.784], [5.993, 0.0, 30.187], [5.993, 1.997, 31.612], [3.979, 1.981, 33.015], [3.995, 3.995, 28.762], [5.993, 3.995, 30.187], [5.993, 5.993, 31.612], [3.979, 6.009, 33.015]]}, "superlattice_after_relaxing": {"cell_A": [[7.99, 0.0, 0.0], [0.0, 7.99, 0.0], [0.0, 0.0, 33.751]], "symbols": ["Ge", "Ge", "Ge", "Ge", "Si", "Ge", "Ge", "Ge", "Ge", "Ge", "Ge", "Ge", "Si", "Si", "Ge", "Ge", "Ge", "Ge", "Ge", "Si", "Ge", "Ge", "Ge", "Ge", "Ge", "Ge", "Si", "Ge", "Si", "Ge", "Si", "Si", "Ge", "Ge", "Ge", "Ge", "Ge", "Ge", "Ge", "Ge", "Ge", "Ge", "Ge", "Si", "Ge", "Ge", "Si", "Ge", "Ge", "Ge", "Ge", "Ge", "Ge", "Ge", "Ge", "Ge", "Ge", "Ge", "Ge", "Ge", "Ge", "Ge", "Ge", "Ge", "Ge", "Ge", "Ge", "Ge", "Ge", "Ge", "Ge", "Ge", "Ge", "Ge", "Ge", "Ge", "Ge", "Sn", "Ge", "Ge", "Ge", "Ge", "Ge", "Ge", "Ge", "Ge", "Ge", "Ge", "Ge", "Ge", "Ge", "Ge", "Ge", "Ge", "Ge", "Ge"], "positions_A": [[7.98, 7.995, 0.691], [2.002, 8.001, 2.085], [2.018, 2.004, 3.514], [7.988, 2.002, 4.923], [7.982, 7.975, 6.246], [1.977, 7.983, 7.594], [1.992, 2.029, 8.965], [7.992, 2.009, 10.393], [7.98, 3.991, 0.678], [1.995, 3.987, 2.075], [1.991, 5.989, 3.47], [7.968, 5.987, 4.877], [0.017, 4.01, 6.267], [2.003, 4.001, 7.572], [2.025, 5.96, 8.983], [7.968, 5.981, 10.362], [4.005, 7.988, 0.682], [5.988, 7.969, 2.124], [5.972, 2.01, 3.516], [3.997, 2.03, 4.887], [4.003, 0.018, 6.213], [6.012, 7.96, 7.625], [5.998, 2.003, 8.991], [3.994, 2.002, 10.379], [4.006, 3.999, 0.683], [5.996, 4.018, 2.106], [5.997, 5.983, 3.486], [4.016, 5.96, 4.849], [3.976, 3.98, 6.236], [5.984, 4.024, 7.601], [5.967, 5.986, 9.007], [4.017, 5.988, 10.349], [7.989, 7.984, 11.781], [2.01, 7.982, 13.173], [2.035, 1.998, 14.587], [7.987, 2.0, 15.966], [7.983, 4.002, 11.8], [2.012, 4.004, 13.176], [2.0, 5.993, 14.59], [7.956, 5.99, 15.961], [3.998, 7.952, 11.745], [5.982, 7.962, 13.191], [5.957, 1.998, 14.588], [4.0, 1.999, 15.981], [4.005, 4.032, 11.754], [5.98, 4.024, 13.202], [5.99, 5.992, 14.576], [4.03, 5.99, 15.965], [-0.016, -0.001, 17.37], [2.002, -0.0, 18.74], [1.998, 1.97, 20.173], [0.023, 1.977, 21.614], [0.002, -0.002, 23.066], [1.997, -0.001, 24.489], [1.997, 1.997, 25.907], [0.021, 1.979, 27.363], [-0.007, 3.995, 17.386], [2.002, 3.995, 18.787], [2.004, 6.02, 20.172], [0.02, 6.013, 21.603], [0.088, 3.997, 22.978], [1.997, 3.996, 24.478], [1.997, 5.993, 25.909], [0.021, 6.012, 27.365], [4.012, 0.025, 17.35], [5.988, 0.008, 18.801], [5.993, 1.996, 20.228], [3.972, 1.977, 21.615], [3.993, -0.0, 23.07], [5.993, 7.99, 24.498], [5.993, 1.911, 25.995], [3.974, 1.979, 27.363], [4.003, 3.969, 17.367], [5.989, 3.987, 18.805], [5.987, 5.994, 20.213], [3.975, 6.013, 21.614], [3.907, 3.995, 22.982], [5.993, 3.996, 24.486], [5.993, 6.079, 25.997], [3.974, 6.011, 27.364], [0.029, 0.001, 28.797], [1.998, 0.002, 30.232], [1.999, 2.007, 31.626], [-0.014, 1.998, 33.019], [0.003, 3.994, 28.76], [1.997, 3.993, 30.187], [1.995, 5.984, 31.617], [-0.005, 5.993, 33.025], [3.966, 0.0, 28.797], [5.993, -0.001, 30.177], [5.991, 1.997, 31.59], [4.009, 2.001, 33.024], [3.992, 3.995, 28.761], [5.994, 3.996, 30.175], [5.995, 5.994, 31.596], [4.0, 5.99, 33.015]]}, "run_times": ["r²SCAN+rVV10 relaxation of a strained layer in VASP, 2 runs (32 atoms): 1,734 to 2,131 s each on 16 vCPUs (AMD EPYC, Intel Xeon).", "r²SCAN and HSE06 levels of a strained layer in VASP, 2 runs (32 atoms): 2,785 to 4,254 s each on 16 vCPUs (AMD EPYC).", "r²SCAN levels of a strained layer, without and with spin–orbit coupling, in VASP, 2 runs (32 atoms): 670 to 918 s each on 16 vCPUs (AMD EPYC, Intel Xeon).", "r²SCAN relaxation of the superlattice in VASP (96 atoms): 839 s on 60 vCPUs (Intel Xeon)."]}